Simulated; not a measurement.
{"step": "Si2H6* + Cl* → SiH3SiH2* + HCl*", "covered_by": "Cl*, 8 in the cell, or 7.8 a nm²", "face": "Ir(111)", "about": "Part of a network of reactions for the thermal atomic layer deposition of Ir on itself. The slab was cut from the crystal at rev-vdW-DF2's lattice (a = 3.859 Å), and is 11.1 Å thick, with its lowest 67% of atoms held. In rev-vdW-DF2's tests of this slab with Cl, CO and an adatom, a finer k-mesh than the energies' moved an energy of adsorption by up to 0.02 eV (1.0%), a wider cell (where the site was the same) by 0.05 eV (2.3%), and more held layers by 0.06 eV (2.9%), where the percentages are of those energies' mean size.", "method": "Plane-wave PAW DFT in our DFT code. rev-vdW-DF2 made the structures and vibrations, from starts that learned potentials proposed, and r²SCAN+rVV10, optB88-vdW and RPBE are single points on those structures. optB88-vdW is close kin to rev-vdW-DF2, so their agreement shows little. RPBE has no dispersion, so it binds large fragments too weakly, to the slab and to each other. A star marks what is adsorbed. Energies are electronic, with no zero-point energy unless they say so. PET-MAD ran with D3 dispersion. The slab is Ir96, with its lowest 64 atoms held, in a cell of 1.03 nm² by 30 Å, with a dipole correction. Its k-mesh is 2×2 shifted for structures and 3×3 shifted for energies, which are extrapolated from a Gaussian smearing of 0.2 eV. Each energy had a search for lower electronic states. rev-vdW-DF2's also tested for a magnet, and the other methods have spin only where it found one. In a bond or a structure the slab's atoms are marked (s) and the layer's (l), and z is from the slab's highest atom under the layer alone. Atoms count as bonded within 1.22 times the sum of their covalent radii plus 0.1 Å, and hollows of different stacking aren't told apart. Wavenumbers are with the slab held still, so by the reduced mass the stretch of a bond to one of its atoms is too low, by up to about half where that atom is much the lighter. The layer is held still too, so the stretch of a heavy atom's bond to one of its light atoms can be several times too low. The layer's copies are spectators, and whatever the equation names is added to them. Every structure has that same count, which stay whole on the slab but are arranged anew, and its energy is taken against the layer alone, as its own search arranged it, which needn't be the lowest way. What is added can squeeze the spectators into the rest of a small cell, which can cost more than on a wide face at this coverage. Only a metal atom that is added, bare or in a complex, may bond to spectators, and not if one of its ligands is their like. Any other bond to one counts as another species, and so as another step. Whether such a layer would form, or last at a process's temperature, isn't tested here. Each reactant and product is at its lowest found, in a cell of its own with the whole layer. But Si2H6* was sought by landing the free molecule, so a lower form may lie behind a barrier. A path may pass through such a form, and the values still count from the given one.", "the_layer_alone_in_rev-vdW-DF2": {"copies_by_their_bonds": {"Cl to 1 Ir": 4, "Cl to 3 Ir": 4}}, "search": "The learned potential PET-MAD began 18 scans and 40 guesses with the bonds half made, tried tops in 64 further arrangements of the spectators, and refined the lowest. DFT tried 1 of its lowest paths, and a lower one may exist. Moves between sites, of the spectators too, are taken to be faster than the step.", "known_errors": ["Against 15 barriers of small molecules on Ru, Rh, Ir and NiAl, derived from measurements (three are those of functionals that match molecular beams, one of them RPBE), the mean absolute error was 0.41 eV (46% of the mean size) in rev-vdW-DF2, 0.50 (55%) in r²SCAN+rVV10, 0.35 (39%) in optB88-vdW and 0.16 (18%) in RPBE. On average rev-vdW-DF2 put the 7 from the gas 0.56 eV (77%) too low, the 5 splittings on the surface 0.29 eV (31%) too low and the 3 recombinations 0.28 eV (22%) too high. In rev-vdW-DF2, 29 differences between them of over 0.2 eV (0.87 on average) were 58% off, and 86% had the right sign. So rev-vdW-DF2 missed our pass mark (0.2 eV and 25%, with differences under 50% off and 85% right in sign). RPBE met it. Trends between faces are barely tested. No measured case had a halogen, a precursor or a large ligand, or was on Mo or a silicide.", "That check is of clean faces. Among spectators only two values were checked, water's binding among O on Ru and CO's barrier to burning among O on Rh (with 0.44 of a layer, against the measured 0.5), and the mean absolute error was 0.18 eV (20% of the mean size) in rev-vdW-DF2, 0.33 (37%) in r²SCAN+rVV10, 0.18 (21%) in optB88-vdW and 0.27 (30%) in RPBE. These are too few for a pass.", "A lower arrangement may exist. A fragment that is no step's reactant has seldom had such a start.", "Of 161 random states and tops on covered faces, a search twice as long from another seed found one lower by over 0.1 eV for 29 (18%), by 1.12 eV at most, and only a higher one for 25. It found one for 1 of the 2 that had none.", "In 14 random cases with no spin in the narrower cells, VASP's r²SCAN+rVV10 gave the saddles' heights over their two ends within 0.008 eV of this program's on average (1.0% of their mean size), and 0.04 eV at worst."], "outcome": "In DFT a rough band between a minimum of the reactants and one of the products showed no saddle above both, so the top is the highest minimum on it.", "top_above_the_products_eV": {"covered": {"rev-vdW-DF2": 1.32, "r²SCAN+rVV10": 1.47, "optB88-vdW": 1.24, "RPBE": 1.45, "range": "0.23 eV, 17% of their mean size (0.23 eV without RPBE)"}}, "rates": {"about": "By transition-state theory, at kT/h over the highest in free energy of the top and the two sides, with no tunnelling, diffusion or count of equivalent paths. Where two fragments meet, a constant is per site, and is to be multiplied by both coverages. The adsorbate's atoms vibrate harmonically on a rigid slab, with imaginary modes and those under 50 cm⁻¹ raised to that, which understates the entropy of what is loosely bound. They leave out the layer's own vibrations and the entropy of its arrangements. The reactants apart have no energy here, so no rise to them is counted.", "°C": [200, 300, 400], "backward": {"rev-vdW-DF2_zero_point_change_to_the_top_eV": -0.01, "rev-vdW-DF2_prefactor_over_the_top_at_300_°C_per_s": "1.9e+13", "log10_rate_constant_per_s": {"rev-vdW-DF2": [-0.8, 1.8, 3.6], "r²SCAN+rVV10": [-2.4, 0.4, 2.4], "optB88-vdW": [0.0, 2.4, 4.1], "RPBE": [-2.2, 0.6, 2.6], "range": [2.4, 2.0, 1.7], "range_without_RPBE": [2.4, 2.0, 1.7]}}}, "in_rev-vdW-DF2": {"apart": {"HCl*": "it lies clear of the slab", "SiH3SiH2*": "Si to 2 Ir; Si to 3 Ir; H to 1 Ir (×2)"}, "along_the_path": {"before": {"eV_against_the_top_on_the_structures_mesh": -0.33, "parting_Si1–H2_Å": 1.89, "forming_H2–Cl9_Å": 2.3, "bonded": "Si to 3 Ir; H to 1 Ir (×3); Cl to 1 Ir"}, "top": {"eV_against_the_top_on_the_structures_mesh": 0.0, "parting_Si1–H2_Å": 2.51, "forming_H2–Cl9_Å": 1.33, "bonded": "Si to 3 Ir; H to 1 Ir (×2); Cl to 1 Ir"}, "after": {"eV_against_the_top_on_the_structures_mesh": 0.0, "parting_Si1–H2_Å": 2.51, "forming_H2–Cl9_Å": 1.33, "bonded": "Si to 3 Ir; H to 1 Ir (×2); Cl to 1 Ir"}}, "at_the_top": {"bonds_to_the_slab_Å": {"Si1–Ir(s)": [2.34, 2.36, 2.39], "H3–Ir(s)": [1.62], "H4–Ir(s)": [1.63], "Cl9–Ir(s)": [2.64]}, "own_bonds_Å": {"Si1–H4": 1.9, "Si1–Si5": 2.36, "Si5–H6": 1.49, "Si5–H7": 1.49, "Si5–H8": 1.49, "H2–Cl9": 1.33}, "bader_charge_e": 1.23, "bader_charges_e": {"Si1": 1.03, "H2": 0.28, "H3": -0.06, "H4": -0.13, "Si5": 2.22, "H6": -0.62, "H7": -0.61, "H8": -0.63, "Cl9": -0.23}, "work_function_eV": {"the_layer_alone": 6.01, "with_it": 5.24}, "wavenumbers_cm-1": "64 73 83 106 119 149 211 237 252 278 421 443 490 509 518 562 586 652 814 894 907 1965 2030 2148 2170 2183 2314", "to_the_nearest_spectators_Å": ["H4–Cl(l) 2.54", "H3–Cl(l) 2.55", "H4–Cl(l) 2.59"], "structure_Å": "Si1 0.00 0.00 1.69; H2 0.71 2.33 2.28; H3 -1.73 -0.98 1.59; H4 1.57 -1.06 1.57; Si5 -0.04 -0.14 4.05; H6 1.16 -0.92 4.48; H7 -1.32 -0.80 4.42; H8 0.02 1.25 4.59; Cl9 1.44 3.41 2.57; Ir(s) -1.42 -0.85 0.01; Ir(s) 0.02 1.53 -0.08; Ir(s) 1.39 -0.88 -0.05; Ir(s) 1.38 3.85 -0.03; Cl(l) 3.56 0.46 2.04; Cl(l) -4.08 -0.27 2.29; Cl(l) 2.74 -3.25 2.32"}}, "notes": ["Either they attract, or a lower state of one was missed, so no energy or rate is taken from theirs.", "HCl* is bound differently on the clean face (Cl to 1 Ir), so the two faces' values are of unlike states."], "run_times": ["a search for a fragment's layers with the learned potential PET-MAD (112 atoms): 2,053 s on 16 vCPUs (AMD EPYC).", "anneals by molecular dynamics, and relaxations with a learned potential, and not DFT (104 atoms): 101 s on one shared H100.", "relaxations with a learned potential, and not DFT (104 atoms): 1 s on one shared H100.", "rev-vdW-DF2 relaxation of a slab in our DFT code, 5 runs (104 atoms): 65 to 434 s each on 16 vCPUs (AMD EPYC, Intel Xeon).", "rev-vdW-DF2 single point on a slab in our DFT code, with a search for lower electronic states, 4 runs (104 to 113 atoms): 75 to 780 s each on 16 vCPUs (AMD EPYC).", "a search for a fragment's poses with the learned potential PET-MAD (104 atoms): 441 s on 16 vCPUs (AMD EPYC).", "a search for a fragment's poses among spectators with the learned potential PET-MAD (112 atoms): 1,106 s on 16 vCPUs (AMD EPYC).", "a search for a step's saddles with the learned potential PET-MAD (113 atoms): 3,488 s on 16 vCPUs (AMD EPYC).", "rev-vdW-DF2 search for a saddle and its ends in our DFT code, with the learned potential PET-MAD choosing the steps (113 atoms): 2,378 s on 16 vCPUs (Intel Xeon).", "r²SCAN+rVV10 single point on a slab in our DFT code, with a search for lower electronic states, 2 runs (104 to 113 atoms): 359 to 812 s each on 16 vCPUs (AMD EPYC, Intel Xeon).", "optB88-vdW single point on a slab in our DFT code, with a search for lower electronic states, 2 runs (104 to 113 atoms): 85 to 101 s each on 16 vCPUs (AMD EPYC).", "RPBE single point on a slab in our DFT code, with a search for lower electronic states, 2 runs (104 to 113 atoms): 64 to 75 s each on 16 vCPUs (AMD EPYC).", "rev-vdW-DF2 force constants of an adsorbate by finite differences in our DFT code, 2 runs (113 atoms): 773 to 789 s each on 16 vCPUs (AMD EPYC, Intel Xeon)."]}